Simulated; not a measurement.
{"formula": "Au7Al", "space_group": "Fm-3m", "property": "relaxed structure and formation energy", "method": {"name": "r²SCAN", "program": "dft", "known_error": "On alloys and other crystals with few anions or none in our tests, it missed measured formation enthalpies by 0.05 eV per atom and volumes by 1.5% on average. Its competing phases and elements may have used any of our builds. Put on one zero, their energies agreed within 0.13 meV per atom in nine of ten, but about one magnetic run in fifty ended in another state."}, "notes": ["A learned potential took the relaxation's first steps, and DFT finished it. No distortion of lower symmetry was looked for, except any that an order of spins or orbitals brings, so the crystal may be unstable against one.", "The values with spin–orbit coupling rest on a further run, with no atom moved. All the others leave it out.", "The hull is built from a list of measured and predicted phases of these elements, in the same method. Most of those were relaxed by a learned potential and then loosely by DFT, which in a few left the potential's cell as it was.", "In our tests the cohesive energies of 22 transition metals missed by 0.4 eV per atom on average, and a compound carries its elements' errors in proportion.", "The states at the Fermi level are averaged over about 0.1 eV.", "A label such as Au1 counts that element's sites, in the structure's order.", "The formation energy is relative to fcc Au and fcc Al.", "Our list of phases has no other structure of this formula, so none was compared."], "values": {"formation_energy_eV_per_atom": -0.081, "energy_above_hull_meV_per_atom": 52, "cohesive_energy_eV_per_atom": 3.52, "band_gap_eV": 0.0, "states_at_fermi_level_per_eV_per_atom": 0.28, "unenhanced_sommerfeld_coefficient_mJ_per_K2_per_mol_of_atoms": 0.66, "density_g_per_cm3": 16.94, "volume_Å3_per_atom": 17.22, "magnetic_order": "none", "formation_energy_with_spin_orbit_eV_per_atom": -0.087, "band_gap_with_spin_orbit_eV": 0.0, "states_at_fermi_level_with_spin_orbit_per_eV_per_atom": 0.31, "dimensions_of_bonding": 3, "is_polar": false, "nearest_neighbours_Å": {"Au–Al": 2.9, "Au–Au": 2.9}, "neighbours": {"Au1": "12 Au at 2.90 Å [cuboctahedron]", "Au2": "10 Au at 2.90 Å and 2 Al at 2.90 Å [cuboctahedron]", "Al": "12 Au at 2.90 Å [cuboctahedron]"}, "lowest_mixture_of_other_formulas": [{"formula": "Au4Al", "space_group": "P2_13", "share_of_atoms": 0.625, "formation_energy_eV_per_atom": -0.212, "structure_is_from": "the Materials Project"}, {"formula": "Au", "share_of_atoms": 0.375}], "energy_above_that_mixture_meV_per_atom": 52}, "structure": {"cell": {"a": 8.199}, "sites": [["Au", "4a", 0, 0, 0], ["Au", "24d", 0, 0.25, 0.25], ["Al", "4b", 0.5, 0.5, 0.5]], "relaxed_in": "r²SCAN", "before_relaxation": {"source": "a calculated one from the Alexandria database", "space_group": "Fm-3m", "cell": {"a": 8.284}, "sites": [["Au", "4a", 0, 0, 0], ["Au", "24d", 0, 0.25, 0.25], ["Al", "4b", 0.5, 0.5, 0.5]]}}, "notes_on_the_results": {"notes": ["The relaxed crystal is itself among the listed phases, one from Alexandria.", "No lower state came from starting with parallel spins."]}, "run_times": {"relaxation_and_ground_state": ["The learned potential PET-MAD, first guess at the structure, which DFT may not use (8 atoms): 19 s on 4 vCPUs (AMD EPYC).", "r²SCAN single point, 5 runs (8 atoms): from 5 s (4×4×4 k-mesh, spin-polarised) to 12 s (6×6×6 k-mesh, spin-polarised, light settings) on 4 vCPUs (Intel Xeon), summing to 38 s.", "r²SCAN relaxation (8 atoms, 7×7×7 k-mesh, 5 steps): 18 s on 4 vCPUs (Intel Xeon Platinum 8124M).", "r²SCAN single point with band energies (8 atoms, 7×7×7 k-mesh, bands at 72 k-points): 26 s on 4 vCPUs (Intel Xeon).", "r²SCAN single point with density of states (8 atoms, 5×5×5 k-mesh, 10×10×10 k-mesh for the density of states): 5 s on 4 vCPUs (Intel Xeon 6975P-C).", "r²SCAN+SOC single point with density of states (8 atoms, 5×5×5 k-mesh, 10×10×10 k-mesh for the density of states): 18 s on 4 vCPUs (Intel Xeon 6975P-C).", "Together these used 8.3 vCPU-minutes."]}}